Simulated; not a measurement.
{"formula": "KHgF3", "space_group": "Pm-3m", "property": "Seebeck coefficient against doping and temperature", "of": {"carriers": "electrons"}, "method": {"name": "Boltzmann equation at a constant relaxation time, on r²SCAN's bands with spin–orbit coupling", "program": "The DFT code and BoltzTraP2 26.3.1", "known_error": "In our tests on 18 doped crystals with gaps under 1 eV in r²SCAN, it missed 76 measured coefficients by 24 μV/K in the median, and nine in ten by under 100."}, "notes": ["BoltzTraP2 interpolated the bands from 172 k-points that symmetry leaves distinct, and misses further points near the edges by about 1 meV.", "Each mass is that of one parabolic band with as many electrons and the same conductivity or Seebeck coefficient. Those are of the electrons alone, and count the undoped crystal's own among them.", "While one sign of carrier conducts, the coefficient depends on how the relaxation time changes with energy, and not on its length. The second set of values has scattering in proportion to the density of states, which in doped crystals missed measurements by more, nearly always falling short, and sometimes had the wrong sign.", "The highest power factor is sought among the dopings of 10¹⁷ to 10²¹ per cm³ that give the coefficient the carriers' own sign, and leave the Fermi level within 0.5 eV of the gap.", "Doping only moves the Fermi level in the static crystal's bands, which is crude at 10²¹ per cm³. Phonon drag and polarons are left out, and whether the crystal can be so doped or so heated isn't calculated.", "The remaining notes are on the crystal's structure and ground state.", "A real form can lie above another if it is made at high pressure or temperature. DFT can also misrank two forms, as r²SCAN puts rutile above anatase, and hcp Co above bcc.", "With spin–orbit coupling a gap in r²SCAN is usually too narrow, so it needn't be nearer the real one than the gap without."], "caution": "Some of these results are doubtful; see the notes after them.", "structure": {"cell": {"a": 4.518}, "sites": [["K", "1a", 0, 0, 0], ["Hg", "1b", 0.5, 0.5, 0.5], ["F", "3c", 0, 0.5, 0.5]], "relaxed_in": "r²SCAN", "starting_structure": "a calculated one from the Materials Project"}, "values": {"net_doping_per_cm3": [1e+18, 1e+19, 1e+20, 1e+21], "seebeck_coefficient_microvolt_per_K": {"300 K": [-370, -183, -53, null], "600 K": [-460, -266, -100, null], "900 K": [-435, -316, -138, null]}, "seebeck_coefficient_with_scattering_by_density_of_states_microvolt_per_K": {"300 K": [-322, -143, -34, null], "600 K": [-413, -221, -69, null], "900 K": [-452, -270, -100, null]}, "conductivity_over_relaxation_time_1e18_per_ohm_m_s": {"300 K": [0.073, 0.72, 7.0, null], "600 K": [0.071, 0.71, 6.9, null], "900 K": [0.083, 0.7, 6.8, null]}, "undoped_seebeck_coefficient_microvolt_per_K": {"600 K": -255, "900 K": -161}, "undoped_seebeck_coefficient_with_scattering_by_density_of_states_microvolt_per_K": {"600 K": -777, "900 K": -522}, "undoped_conductivity_over_relaxation_time_1e18_per_ohm_m_s": {"600 K": 0.0011, "900 K": 0.038}, "undoped_carriers_of_each_sign_per_cm3": {"600 K": 1e+16, "900 K": 3.8e+17}, "fermi_level_above_the_conduction_band_bottom_eV": {"300 K": [-0.04, 0.03, 0.2, null], "600 K": [-0.15, -0.02, 0.19, null], "900 K": [-0.26, -0.08, 0.17, null]}, "conductivity_mass_in_electron_masses": {"300 K": [0.39, 0.39, 0.4, null], "600 K": [0.39, 0.4, 0.41, null], "900 K": [0.4, 0.4, 0.41, null]}, "seebeck_mass_in_electron_masses": {"300 K": [0.38, 0.38, 0.39, null], "600 K": [0.38, 0.39, 0.39, null], "900 K": [0.39, 0.39, 0.39, null]}, "highest_power_factor_over_relaxation_time_1e10_W_per_m_K2_s": {"300 K": 2.6, "600 K": 7.2, "900 K": 13}, "doping_at_that_power_factor_per_cm3": {"300 K": 2e+19, "600 K": 6e+19, "900 K": 1e+20}, "seebeck_coefficient_at_that_power_factor_microvolt_per_K": {"300 K": -129, "600 K": -130, "900 K": -134}, "gap_of_these_bands_eV": 0.96}, "ground_state": {"method": "r²SCAN", "program": "dft", "energy_above_hull_meV_per_atom": 57, "magnetic_order": "none"}, "notes_on_the_results": {"notes": ["The undoped crystal's own electrons and holes change the coefficient by 10 μV/K or more up to 10¹⁸ per cm³ at 900 K, and the second set's often at heavier doping and lower temperature too. Those values hang on the gap, and on giving electrons and holes the same relaxation time. r²SCAN usually makes a gap too narrow. HSE06 gives these bands a gap of 2.16 eV.", "The bands have a gap of 0.96 eV, against a gap of 1.08 eV without spin–orbit coupling.", "Within 0.3 eV of their bottom, the conduction bands have minima at Γ (one valley).", "The undoped values hang on the gap, and the coefficient above all on the assumption that electrons and holes have the same relaxation time. At 600 K they hold only for a perfect crystal, since a real one's defects can outnumber so few carriers. At 600 K the coefficient can be tens of μV/K off, since the sums count no state over 18 kT from the Fermi level. At 300 K the gap is too wide for the sums to give them.", "A null Seebeck coefficient at one doping is where the Fermi level would lie over 0.5 eV beyond the gap, which wasn't calculated.", "The remaining notes are on the crystal's structure and ground state.", "The crystal lies 57 meV per atom above another structure of this formula, one from Alexandria in space group Pmma.", "At its size, the gap in r²SCAN is typically 20 to 40% too narrow, by our tests, and can be under half the real one."]}, "run_times": {"this_property": ["r²SCAN+SOC single point with band energies (5 atoms, 5×5×5 k-mesh, bands at 28 k-points): 6 s on 4 vCPUs (AMD EPYC).", "r²SCAN+SOC single point with band energies, 2 runs (5 atoms, 5×5×5 k-mesh): 5 s (bands at 88 k-points) and 6 s (bands at 96 k-points) on 16 vCPUs.", "BoltzTraP2, band interpolation and Boltzmann transport (5 atoms, 3 bands, 172 irreducible k-points): 4 s on 4 vCPUs (Intel Xeon).", "BoltzTraP2, band interpolation and search for valleys (5 atoms, 3 bands, 172 irreducible k-points): 3 s on 4 vCPUs (Intel Xeon).", "Together these used 3.8 vCPU-minutes."]}}